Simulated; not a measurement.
{"formula": "C4H10CdN6OS2", "space_group": "P2/c", "property": "band gap under pressure", "method": {"name": "r²SCAN+rVV10, from cells of slightly less and more volume with the shape and atoms relaxed, at 0 K", "program": "dft", "known_error": "In our tests of r²SCAN on nine mostly stiff crystals without moments, the gap's dE/d ln V was on average 1.0 eV from the measured one and its dE/dP 7 meV per GPa, though a soft crystal's error per GPa can be many times that."}, "notes": ["Its molecules, chains or layers are only weakly bound to one another, so the modulus, and any slope per GPa, is rough.", "The remaining notes are on the crystal's structure and ground state.", "In a crystal of molecules, the gap in r²SCAN+rVV10 was typically 35 to 45% narrower than by G₀W₀ in our tests."], "structure": {"cell": {"a": 10.621, "b": 3.855, "c": 15.643, "beta": 123.03}, "sites": [["Cd", "2e", 0, 0.069, 0.25], ["C", "4g", 0.218, 0.2139, 1.001], ["C", "4g", 0.2297, 0.2258, 0.2957], ["O", "2f", 0.5, 0.7413, 0.25], ["N", "4g", 0.2336, 0.0665, 0.0824], ["N", "4g", 0.339, 0.2758, 0.9984], ["N", "4g", 0.3481, 0.3204, 0.3189], ["H", "4g", 0.1405, 0.002, 0.0819], ["H", "4g", 0.3353, -0.0219, 0.1419], ["H", "4g", 0.3271, 0.3989, 0.9374], ["H", "4g", 0.4442, 0.2435, 0.0616], ["H", "4g", 0.4513, 0.4111, 0.7735], ["S", "4g", 0.0411, 0.3338, 0.9003]], "relaxed_in": "r²SCAN+rVV10", "starting_structure": "a measured one from the Crystallography Open Database"}, "values": {"gap_slope_with_pressure_meV_per_GPa": -184, "gap_slope_with_log_volume_eV": 2.92, "least_direct_gap_slope_with_log_volume_eV": 2.46, "hydrostatic_bulk_modulus_GPa": 15.9}, "ground_state": {"method": "r²SCAN+rVV10", "program": "dft", "energy_above_hull_meV_per_atom": 152, "band_gap_eV": 4.03, "magnetic_order": "none"}, "notes_on_the_results": {"notes": ["With 2% less and more volume (steps of 0.02 in ln V), and the shape and atoms relaxed, the pressure changes by +0.34 and −0.29 GPa, which is a bulk modulus of 15.9 GPa. Each 1% of volume changes a by 0.16%, b by 0.71% and c by 0.15%, and the angles too.", "The r²SCAN+rVV10 gap changes by −62 meV when squeezed and by +54 meV when stretched, so dE/d ln V is 2.92 eV and dE/dP is −183.8 meV per GPa.", "The least direct gap changes by −52 meV when squeezed and by +46 meV when stretched, so its dE/d ln V is 2.46 eV and its dE/dP is −154.7 meV per GPa.", "The remaining notes are on the crystal's structure and ground state.", "Its volume ends 6% smaller than in the measured structure from which it began. The calculation leaves out thermal and zero-point expansion."]}, "run_times": {"this_property": ["r²SCAN+rVV10 relaxation in a fixed cell, 9 runs (48 atoms, 84 k-points): from 30 s (1 step) to 69 s (7 steps) on 16 vCPUs (Intel Xeon), summing to 7.0 min.", "r²SCAN+rVV10 single point with band energies, 3 runs (48 atoms, 20 k-points): from 16 s to 30 s (both of those: bands at 54 k-points) on 16 vCPUs (Intel Xeon), summing to 71 s.", "Together these used 2.2 vCPU-hours."]}}